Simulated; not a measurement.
{"formula": "Ho6NpO12", "space_group": "R-3", "property": "effective masses", "method": {"name": "r²SCAN without spin–orbit coupling or phonons, as the bare bands' conductivity masses, averaged over each edge's carriers at 300 K", "program": "Our DFT code and BoltzTraP2 26.3.1"}, "notes": ["A carrier's mass is the harmonic mean over directions.", "The distance to the next band is the least at one k-point, among the states within 0.1 eV of the edge.", "A density-of-states mass is that of one band with both spins which would hold as many carriers.", "Real 4f levels, which are left out, can lie within the gap, and then take the place of a band edge.", "The moments are held in their order, which a real crystal may have lost at 300 K. Another order, even of nearly the same energy, can halve or double a heavy mass.", "Values are capped at 50 mₑ. A heavier mass is only rough, and the interpolation's noise can make it far too light.", "In reality an actinide's 5f bands are much changed by spin–orbit coupling and by correlation, which are left out, so the figures for any edge that is made of them are only a rough guide.", "Coordinates of k are in the reciprocal axes of the conventional cell.", "The remaining notes are on the crystal's structure and ground state.", "Ho is calculated as trivalent, with its 4f electrons held in the core, so their moment and levels are left out. Its PAW file is pslibrary's, regenerated with an added f projector that was set by agreement with VASP.", "A partly filled 5f shell has several states in r²SCAN, and a calculation can end in one that is up to 0.1 eV per atom above the lowest, with another gap and another ranking of the magnetic orders.", "The ground state's moments on neptunium are the spins alone, without the orbital moments that spin–orbit coupling brings. The real moments on neptunium, and their order, may be quite different, or they may vanish.", "r²SCAN puts the filled 5f levels of neptunium too high and the empty ones too low, so the real gap may be much wider than r²SCAN's, as it was by 1.5 to 2 eV in our tests of three dioxides.", "With spin–orbit coupling a gap in r²SCAN is usually too narrow, so it needn't be nearer the real one than the gap without.", "The ground state's values with spin–orbit coupling are our DFT code's without it, plus the changes that VASP finds in r²SCAN, since our DFT code can't add it with our PAW files that hold 4f electrons in the core.", "r²SCAN can choose the wrong magnetic order, or give one to a crystal that really has none."], "caution": "Some of these results are doubtful; see the notes after them.", "structure": {"cell": {"a": 9.849, "c": 9.303}, "sites": [["Ho", "18f", 0.0381, 0.2517, 0.6411], ["Np", "3a", 0, 0, 0], ["O", "18f", 0.0308, 0.2206, 0.3981], ["O", "18f", 0.0367, 0.1961, 0.8866]], "relaxed_in": "r²SCAN", "starting_structure": "a calculated one from the Alexandria database"}, "values": {"electron_mass_mₑ": "over 50", "electron_masses_by_direction_mₑ": {"in the ab plane": "over 50", "along c": "over 50"}, "electron_density_of_states_mass_mₑ": 24, "effective_density_of_conduction_states_at_300_K_per_cm3": 3e+21, "conduction_bottom_at": "zone-boundary point k = (0.5, 0, 0.5)", "distance_to_the_next_conduction_band_of_its_spin_eV": 0.0, "distance_to_the_conduction_bottom_of_the_other_spin_eV": 0.08, "hole_mass_mₑ": "over 50", "hole_masses_by_direction_mₑ": {"in the ab plane": "over 50", "along c": "over 50"}, "hole_density_of_states_mass_mₑ": 17, "effective_density_of_valence_states_at_300_K_per_cm3": 1.8e+21, "valence_top_at": "Γ", "distance_to_the_next_valence_band_of_its_spin_eV": 0.36, "distance_to_the_valence_top_of_the_other_spin_eV": 0.38}, "ground_state": {"method": "r²SCAN", "program": "our DFT code", "energy_above_hull_meV_per_atom": 0, "magnetic_order_without_4f_moments": "ferromagnetic", "kind_of_order_is_decided_in_this_method": false}, "notes_on_the_results": {"notes": ["Electrons, whose edge lies at the zone-boundary point k = (0.5, 0, 0.5): 64 mₑ in the ab plane and 84 along c, with a harmonic mean of 70. Their density-of-states mass, that of one band with both spins which would hold as many carriers as all their valleys do, is 24.1 mₑ. At the edge's own wavevector, the next band of its spin lies 0.06 eV higher. Among the states within 0.1 eV of the edge, that vertical distance falls to zero. The other spin's edge lies about 0.08 eV higher.", "Holes, whose edge lies at Γ: 150 mₑ in the ab plane and 100 along c, with a harmonic mean of 130. Their density-of-states mass, that of one band with both spins which would hold as many carriers as all their valleys do, is 17.2 mₑ. At the edge's own wavevector, the next band of its spin lies 0.54 eV lower. Among the states within 0.1 eV of the edge, that vertical distance falls to about 0.36 eV. The other spin's edge lies about 0.38 eV lower.", "HSE06 puts the valence top near k = (0, 0.33, 0.67), so the holes' masses may differ from these.", "The gap of these bands, 2.23 eV, is well under HSE06's, 3.82, so their edges may be other states than the real ones, or have other shapes.", "The remaining notes are on the crystal's structure and ground state.", "The magnetic order is undecided, since the lowest states are too close to rank with confidence.", "The ground state's band edges weren't searched for again with spin–orbit coupling, so its gap with that may be too wide."], "on_the_method": {"known_error": "We have no test on magnets or on bands as narrow as its electrons' and holes', whose masses depend strongly on the functional, and whose real carriers often hop as small polarons."}}, "run_times": {"this_property": ["Our DFT code, r²SCAN single point with band energies, 5 runs (19 atoms, 160 k-points, spin-polarised): from 26 s (bands at 46 k-points) to 97 s (bands at 320 k-points) on 16 vCPUs (Intel Xeon), summing to 4.6 min.", "BoltzTraP2, band interpolation and Boltzmann transport (19 atoms, 12 bands, 46 irreducible k-points): 7 s on 4 vCPUs (AMD EPYC).", "Together these used 75 vCPU-minutes."]}}